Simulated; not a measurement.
{"formula": "K3Ce2EuO6", "space_group": "C2/m", "property": "Bader charges", "method": {"name": "r²SCAN+U (U = 1 eV on Ce), with Bader's analysis of the density", "program": "our DFT code", "known_error": "In our tests on over 100 crystals, our DFT code's and VASP's mean charges of an element differed by 0.01 e in the median, and by about 0.3 e at most, in perchlorates, where our DFT code's match a calculation with all the electrons."}, "notes": ["A Bader charge is not an oxidation state: in a salt it's usually smaller, and in an alloy it also counts how the atoms share the space.", "Our own script averages the atoms' charges, and gives any maximum of the density on a bond between two like atoms of a non-metal or metalloid to those atoms.", "Electrons between the atoms, as in an electride, count as an atom's unless the density has a maximum there.", "The remaining notes are on the crystal's structure and ground state.", "r²SCAN puts Eu's filled 4f levels too high, which narrows the gap of a compound of divalent Eu or closes it, and its volume can be 5% too small. It also binds trivalent Eu too weakly, by about 0.6 eV for each Eu atom beyond its usual error, in our test against measurement.", "r²SCAN+U can choose the wrong magnetic order, or give one to a crystal that really has none."], "caution": "The crystal's structure or ground state is in some doubt; see the notes after the results.", "structure": {"cell": {"a": 6.269, "b": 10.858, "c": 6.547, "beta": 108.62}, "sites": [["K", "2a", 0, 0, 0], ["K", "4g", 0, 0.335, 0], ["Ce", "4h", 0, 0.1668, 0.5], ["Eu", "2d", 0, 0.5, 0.5], ["O", "4i", 0.223, 0, 0.6913], ["O", "8j", 0.2342, 0.3296, 0.6912]], "relaxed_in": "r²SCAN+U (U = 1 eV on Ce)", "starting_structure": "a guess, made by putting other elements into another crystal's structure, and relaxing or resizing it with learned potentials"}, "values": {"mean_charges_e": {"K": 0.81, "Ce": 2.11, "Eu": 1.79, "O": -1.41}, "mean_basin_volumes_Å3": {"K": 19.5, "Ce": 17.8, "Eu": 17.2, "O": 16.6}}, "ground_state": {"method": "r²SCAN+U", "program": "our DFT code", "energy_above_hull_meV_per_atom": 0, "magnetic_order": "ferromagnetic", "kind_of_order_is_decided_in_this_method": false}, "notes_on_the_results": {"notes": ["The remaining notes are on the crystal's structure and ground state.", "Its Eu has a moment of about 6 μB, which marks it as trivalent, or nearly so. The real trivalent ion has no moment in its ground state, since its orbital moment, which is left out here, cancels its spin. r²SCAN+U also puts its one empty majority-spin 4f level at or just above the Fermi level, which closes any real gap or makes it far too narrow.", "The magnetic order is undecided, since the lowest states are too close to rank with confidence.", "The ground state's Fermi level lies less than 0.1 eV below a gap of about 1.4 eV, with 1 hole between them for every 12 atoms.", "The crystal comes out as a metal with its U, which suits insulators: a U favours moments, and an order of charges or orbitals that would open a gap can be missed."]}, "run_times": {"this_property": ["Our DFT code, r²SCAN+U single point with Bader charges (12 atoms, 8×8×8 k-mesh, spin-polarised): 1.8 min on 16 vCPUs (AMD EPYC)."]}}